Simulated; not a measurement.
{"formula": "MnRh4Ge2", "space_group": "R-3m", "property": "magnetic ground state among collinear orders", "method": {"name": "r²SCAN", "program": "dft", "known_error": "On metals of V to Ni other than oxides and halides in our tests, it told rightly whether a magnet has a net moment or is an antiferromagnet in 82 of 96, made strong magnets' net moments 14% too large on average, and gave moments to 13 of 22 that have no magnetic order. Its competing phases and elements may have used one too. Put on one zero, their energies agreed within 0.13 meV per atom in nine of ten, but about one magnetic run in fifty ended in another state."}, "notes": ["The moments are spins alone, and a site's is that within a sphere whose radius is about 0.4 of its atom's shortest bond.", "A label such as Rh1 counts that element's sites, in the structure's order.", "Plain r²SCAN's moments in the antiferromagnetic metals that we tested were about right where the measured ones are large, but 1 to 2 μB too high where those are about 2 μB or less. Plain r²SCAN also gives moments, small or large, to many metals that have no magnetic order."], "caution": "Some of these results are doubtful; see the notes after them.", "structure": {"cell": {"a": 4.153, "c": 20.403}, "sites": [["Mn", "3a", 0, 0, 0], ["Rh", "6c", 0, 0, 0.1257], ["Rh", "6c", 0, 0, 0.3764], ["Ge", "6c", 0, 0, 0.2466]], "relaxed_in": "r²SCAN", "starting_structure": "a calculated one from the Alexandria database"}, "values": {"magnetic_order": "antiferromagnetic", "kind_of_order_is_decided_in_this_method": true, "net_moment_μB_per_formula_unit": 0.0, "site_moments_μB": {"Mn": [3.74, -3.74], "Rh1": [0.11, -0.11], "Rh2": [0.28, -0.28]}, "list_of_orders": [{"order": "the ground state's order (spins opposed in none of the Mn–Mn pairs at 4.15 Å, none at 7.19 Å and all at 7.21 Å)", "energy_meV_per_magnetic_atom": -45}, {"order": "parallel spins", "energy_meV_per_magnetic_atom": 0}, {"order": "spins opposed in 2/3 of the Mn–Mn pairs at 4.15 Å, 2/3 at 7.19 Å and 1/3 at 7.21 Å", "energy_meV_per_magnetic_atom": 6.2}, {"order": "spins opposed in 2/3 of the Mn–Mn pairs at 4.15 Å, 2/3 at 7.19 Å and 2/3 at 7.21 Å", "energy_meV_per_magnetic_atom": 9.5}]}, "ground_state": {"method": "r²SCAN", "program": "dft", "energy_above_hull_meV_per_atom": 6}, "notes_on_the_results": {"notes": ["By their coarse meshes of k-points, the list's energies can be several meV off.", "Spins are parallel out to 7.19 Å, and opposed in all of the Mn–Mn pairs at 7.21 Å and in none at 8.31 Å. The spins form alternating (001) layers, 6.8 Å apart.", "This is the lowest state found from five collinear starts. The list's distances and energies, per Mn, are from rougher runs with fewer k-points, on the structure relaxed from parallel spins. With the two compared states relaxed and with the full k-points, this state lies 36 meV per Mn below parallel spins. The list leaves out further states, from +11.3 up."]}}